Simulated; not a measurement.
{"formula": "La2Ir4InGa3", "space_group": "P-4m2", "property": "electric field gradients and quadrupole couplings", "method": {"name": "r²SCAN", "program": "dft", "known_error": "These runs use's own PAW data, which differ from the ground state's."}, "notes": ["The gradients are for atoms at rest. Vzz is the tensor's principal value of largest size. A coupling is the size of eQVzz/h, for the isotope's tabulated quadrupole moment Q (Stone, IAEA, INDC(NDS)-0833, 2021). A site's number counts its element's sites in the structure's order.", "Spin–orbit coupling is left out, which can move the gradients at and beside Ir and In. In our tests it moved some heavy elements' by next to nothing, and Bi's in Bi₂Se₃ by over half."], "caution": "Some of these results are doubtful; see the notes after them.", "structure": {"cell": {"a": 4.328, "c": 10.492}, "sites": [["La", "2g", 0, 0.5, 0.2331], ["Ir", "1a", 0, 0, 0], ["Ir", "1b", 0.5, 0.5, 0], ["Ir", "2g", 0, 0.5, 0.6436], ["In", "1c", 0.5, 0.5, 0.5], ["Ga", "1d", 0, 0, 0.5], ["Ga", "2g", 0, 0.5, 0.8811]], "relaxed_in": "r²SCAN", "starting_structure": "a calculated one from the Alexandria database"}, "values": {"sites": {"La": {"Vzz_1e21_V_per_m2": 2.81, "asymmetry": 0.21, "isotope": "139La", "quadrupole_coupling_size_MHz": 14.0, "highest_NQR_line_MHz": 2.99}, "Ir1": {"Vzz_1e21_V_per_m2": 29.3, "asymmetry": 0.0, "Vzz_axis": "along c", "isotope": "191Ir", "quadrupole_coupling_size_MHz": 578, "highest_NQR_line_MHz": 289}, "Ir2": {"Vzz_1e21_V_per_m2": 29.3, "asymmetry": 0.0, "Vzz_axis": "along c", "isotope": "191Ir", "quadrupole_coupling_size_MHz": 578, "highest_NQR_line_MHz": 289}, "Ir3": {"Vzz_1e21_V_per_m2": -16.6, "asymmetry": 0.11, "Vzz_axis": "along c (towards a neighbouring Ga)", "isotope": "191Ir", "quadrupole_coupling_size_MHz": 327, "highest_NQR_line_MHz": 164}, "In": {"Vzz_1e21_V_per_m2": -3.14, "asymmetry": 0.0, "isotope": "115In", "quadrupole_coupling_size_MHz": 58.6, "highest_NQR_line_MHz": 9.77}, "Ga1": {"Vzz_1e21_V_per_m2": -1.56, "asymmetry": 0.0, "isotope": "69Ga", "quadrupole_coupling_size_MHz": 6.47, "highest_NQR_line_MHz": 3.23}, "Ga2": {"Vzz_1e21_V_per_m2": -4.06, "asymmetry": 0.03, "isotope": "69Ga", "quadrupole_coupling_size_MHz": 16.8, "highest_NQR_line_MHz": 8.39}}}, "ground_state": {"method": "r²SCAN", "program": "dft", "energy_above_hull_meV_per_atom": 25, "magnetic_order": "none"}, "notes_on_the_results": {"notes": ["By Löwdin's projections in the DFT code, Ir1's d orbitals hold 8.10 electrons, and dxy + dx²−y² − (dxz + dyz)/2 − dz² is −0.18, with z along the axis of Vzz; Ir2's d orbitals hold 8.10 electrons, and dxy + dx²−y² − (dxz + dyz)/2 − dz² is −0.19, with z along the axis of Vzz; Ir3's d orbitals hold 8.22 electrons, and dxy + dx²−y² − (dxz + dyz)/2 − dz² is +0.04, with z along the axis of Vzz. These counts move charge from anions to cations, so they compare only between sites with like neighbours, and to about 0.03 electron. A positive imbalance makes Vzz more positive, but uneven p orbitals, which aren't counted, often outweigh it.", "The gradient at Ir1, Ir2 and Ir3 is less sure than the known error says.", "At La, In, Ga1 and Ga2, a coarser mesh of k-points may change the gradient by up to a quarter, or by 0.04 × 10²¹ V/m² where it is small."]}, "run_times": {"this_property": ["r²SCAN single point with electric field gradients (10 atoms, 1,960 k-points): 7.5 min on 4 vCPUs (Intel Xeon).", "r²SCAN single point with electric field gradients on a coarser k-mesh as a check (10 atoms, 968 k-points): 45 s on 4 vCPUs (Intel Xeon).", "r²SCAN single point (10 atoms, 432 k-points): 43 s on 4 vCPUs (AMD EPYC).", "Together these used 36 vCPU-minutes."]}}